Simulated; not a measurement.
{"formula": "BaHf(PO4)2", "space_group": "P-3m1", "property": "point defect", "of": {"defect": "N on O's site", "site": ["O", "6i", 0.1752, 0.8248, 0.3292]}, "method": {"name": "r²SCAN supercell at one k-point, searched from several starting structures in PBEsol, relaxed in VASP, given its energies by single points in our DFT code, corrected for its size, and set against HSE06's band edges", "program": "VASP 6.6.1 for the supercells' structures, with our DFT code for their energies, our DFT code for the band edges and the permittivity, and pydefect 0.10.1 for the correction", "known_error": "Twenty-four acceptors' levels were 0.26 eV from measured ones on average, and mostly too deep; formation energies were 0.5 eV off for Schottky and Frenkel pairs, nearly all in halides, and a like calculation of neutral oxygen vacancies was 0.8 eV off. All those tests but the oxygen vacancies' had VASP's energies for the supercells, and not our DFT code's. The cells weren't relaxed again in our DFT code, which would usually change the energies only slightly. A capture's relaxation and emission peak are more sensitive to that."}, "notes": ["Charges from +1 to −1 were calculated, in a supercell of 96 atoms whose images lie 10.5 Å apart. There, at one mean-value k-point, away from Γ, VASP relaxed eleven defect structures with PBEsol, and then, with r²SCAN, the best at each charge that the defect held. A relaxation stops, often at its first step in the second functional, once it is predicted to gain under 4 meV more in the first or 8 meV in the second, and that gain is counted. One that runs out of steps may have up to 50 meV left. The size correction (after Kumagai and Oba) uses a static permittivity of 8.9 to 13.9 by axis. Of two sites it is on the one that is lowest at a charge of −1, by 0.64 eV in PBEsol. Its other charges were started only there, and on another site its levels may differ.", "Each charge's spin was chosen at a k-point that splits degenerate levels, and in PBEsol unless another came close there, so a higher one may be the true one. Only the nearest neighbours are listed, so longer bonds may be left out. HSE06 often makes so wide a gap too narrow, by a few tenths of an eV or, in the widest, by over 2 eV, so levels may lie further from one edge or both than is given, and one just inside the true gap may be missed. The edges' error also passes into the formation energies of charged states, and of those with a shallow or localised carrier.", "The remaining notes are on the crystal's structure and ground state.", "The gap in r²SCAN is typically 20 to 30% too narrow, by our tests."], "caution": "Some of these results are doubtful; see the notes after them.", "structure": {"cell": {"a": 5.263, "c": 7.517}, "sites": [["Ba", "1a", 0, 0, 0], ["Hf", "1b", 0, 0, 0.5], ["P", "2d", "1/3", "2/3", 0.256], ["O", "2d", "1/3", "2/3", 0.0559], ["O", "6i", 0.1752, 0.8248, 0.3292]], "relaxed_in": "r²SCAN", "starting_structure": "a calculated one from the Materials Cloud three-dimensional crystals database, as copied in the data set Massive Atomic Diversity"}, "values": {"host_band_gap_eV": 6.26, "stable_charges": [1, 0, -1], "transition_levels": [{"charges": "+1/0", "above_valence_band_eV": 1.44, "below_conduction_band_eV": 4.82}, {"charges": "0/-1", "above_valence_band_eV": 2.45, "below_conduction_band_eV": 3.82}], "formation_energy_with_fermi_level_at_valence_band_top_eV": {"+1": null, "0": 2.59, "-1": 5.04}, "formation_energy_with_fermi_level_in_mid_gap_eV": 1.91, "growth_for_these_energies": {"favours_the_defect": "most", "chemical_potentials_from_elements_at_0_K_eV": {"N": -1.03, "O": -3.62}, "in_equilibrium_with": ["N₂ gas at 1000 K and 1 bar", "elemental P", "solid Ba₃(PO₄)₂ from the Materials Project", "solid HfO₂ from the Materials Project"]}, "unpaired_electrons": {"+1": null, "0": 1, "-1": 0}, "capture_of_a_carrier": {"charge_before": 0, "captures": "electron", "zero_phonon_line_eV": 3.82, "relaxation_energy_eV": null, "mean_phonon_energy_meV": null, "huang_rhys_factor": null, "classical_barrier_to_nonradiative_capture_eV": null, "emission_peak_if_radiative_eV": null, "emission_width_at_300_K_eV": null}}, "ground_state": {"method": "r²SCAN", "program": "our DFT code", "energy_above_hull_meV_per_atom": 8, "magnetic_order": "none"}, "notes_on_the_results": {"notes": ["The perfect crystal gains by a distortion that a defect or a carrier set off in another calculation, so it is probably unstable at 0 K, and these numbers are for the undistorted form.", "Aligned by the mean electrostatic potential, HSE06's valence-band top lies 0.80 eV below r²SCAN's, and its conduction-band bottom 0.38 eV above r²SCAN's, whose gap is 5.08 eV with the supercell's settings. These values leave out spin–orbit coupling, which narrows the ground state's gap by 0.02 eV. Unless it is said below, a deep level stays put while those edges move, so its depth changes by that edge's shift.", "The formation energies and levels are from single points in our DFT code with r²SCAN, at the same k-point, on the structures that VASP relaxed: the perfect cell's and the defect's at charges of +1, 0 and −1. The elements' energies are our DFT code's too, as the chemical potentials are. The structures, the spins, the orbitals that decide which states count and the relaxation that follows a capture are VASP's. So are r²SCAN's own gap and band edges above, and the energy by which the perfect crystal traps a carrier, which therefore compares only roughly with the energies here.", "At a charge of −1, it has 1 P at 1.55 Å and 1 Hf at 1.94 Å, where O had 1 P at 1.54 Å and 1 Hf at 2.05 Å. At a charge of 0, with one unpaired electron and 74% of the atoms' spin on one N, it has 1 P at 1.62 Å and 1 Hf at 2.12 Å, where O had 1 P at 1.54 Å and 1 Hf at 2.05 Å. At a charge of +1, with two unpaired electrons and 68% of the atoms' spin on one N, it has 1 P at 1.65 Å and 1 Hf at 2.27 Å, where O had 1 P at 1.54 Å and 1 Hf at 2.05 Å.", "At a charge of 0 the defect can capture an electron from the conduction-band bottom, which frees 3.82 eV. The energy that the atoms then give to phonons is too sensitive to the small forces that were left on the initial structure, so it isn't given, and nor is what follows from it. Any error in HSE06's gap passes into these energies. The electron is taken from its band's edge, though by this method it first traps itself in this crystal, by 0.39 eV, which would lower the zero-phonon line by as much.", "N₂ and O₂ are taken as no richer than at 1000 K and 1 bar, and all else is at 0 K. With the Fermi level less than 1.22 eV below the conduction-band bottom its energy is below zero, so it would form until it had pushed the Fermi level back.", "With two or more holes, this defect may have a lower structure than the search found, since the atoms around it can then bond or move in more ways than were tried. So the values that this is likeliest to change aren't given, and the others are for the structures that were found.", "The remaining notes are on the crystal's structure and ground state.", "The crystal lies 8 meV per atom above another structure of this formula, one from the Materials Project in space group C2/m."]}, "run_times": {"this_property": ["Our DFT code, r²SCAN single point (12 atoms, 75 k-points): 4 s on 4 vCPUs (AMD EPYC).", "Our DFT code, HSE06 single point with band energies (12 atoms, 36 k-points, bands at 1 k-point): 23 s on 16 vCPUs (AMD EPYC).", "Our DFT code, r²SCAN single point with band energies (12 atoms, 144 k-points, bands at 4 k-points): 5 s on 4 vCPUs (AMD EPYC).", "Our DFT code, r²SCAN DFPT Γ-point phonons, permittivity and Born charges with their ground state (12 atoms, 75 k-points, further k-points of its own for the field's response): 17 s on 16 vCPUs (AMD EPYC).", "pydefect, finite-size charge corrections, 12 runs: 2 to 3 s each on 4 vCPUs, summing to 29 s.", "Our DFT code, r²SCAN single point, 4 runs (96 atoms, 1 k-point): from 68 s (charged cell) to 2.2 min (spin-polarised, charged cell) on 4 vCPUs (Intel Xeon), summing to 6.8 min.", "Its runs, timed or not, include those on the perfect crystal, and any on an element, but not those behind its hull of competing phases."]}}